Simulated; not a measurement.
{"formula": "MgPtIn", "space_group": "P-62m", "property": "relaxed structure and formation energy", "method": {"name": "r²SCAN", "program": "our DFT code", "known_error": "On alloys and other crystals with few anions or none in our tests, it missed measured formation enthalpies by 0.05 eV per atom and volumes by 1.5% on average. Its competing phases and elements may have used any of our builds. Put on one zero, their energies agreed within 0.13 meV per atom in nine of ten, but about one magnetic run in fifty ended in another state."}, "notes": ["A learned potential took the relaxation's first steps, and DFT finished it. No distortion of lower symmetry was looked for, except any that an order of spins or orbitals brings, so the crystal may be unstable against one.", "The values with spin–orbit coupling rest on a further run, with no atom moved. All the others leave it out. In our tests on six compounds, our DFT code and VASP differed by 0.01 eV per atom on average in the coupling's effect on the formation energy.", "The hull is built from a list of measured and predicted phases of these elements, in the same method. Most of those were relaxed by a learned potential and then loosely by DFT, which in a few left the potential's cell as it was.", "In our tests the cohesive energies of 22 transition metals missed by 0.4 eV per atom on average, and a compound carries its elements' errors in proportion.", "The states at the Fermi level are averaged over about 0.1 eV.", "A label such as Pt1 counts that element's sites, in the structure's order.", "The formation energy is relative to hcp Mg, fcc Pt and tetragonal In."], "caution": "Some of these results are doubtful; see the notes after them.", "values": {"formation_energy_eV_per_atom": -0.653, "energy_above_hull_meV_per_atom": 42, "cohesive_energy_eV_per_atom": 3.92, "band_gap_eV": 0.0, "states_at_fermi_level_per_eV_per_atom": 0.32, "unenhanced_sommerfeld_coefficient_mJ_per_K2_per_mol_of_atoms": 0.75, "density_g_per_cm3": 9.72, "volume_Å3_per_atom": 19.02, "magnetic_order": "none", "formation_energy_with_spin_orbit_eV_per_atom": -0.627, "band_gap_with_spin_orbit_eV": 0.0, "states_at_fermi_level_with_spin_orbit_per_eV_per_atom": 0.32, "dimensions_of_bonding": 3, "is_polar": false, "nearest_neighbours_Å": {"Pt–In": 2.72, "Mg–Pt": 2.91}, "neighbours": {"Mg": "5 Pt (4 at 2.91 and 1 at 2.92 Å) and 6 In (2 at 3.04 and 4 at 3.15 Å)", "Pt1": "6 In at 2.73 Å and 3 Mg at 2.92 Å", "Pt2": "3 In at 2.72 Å and 6 Mg at 2.91 Å", "In": "4 Pt (2 at 2.72 and 2 at 2.73 Å) and 6 Mg (2 at 3.04 and 4 at 3.15 Å)"}, "shortest_distances_of_other_pairs_Å": {"Mg–Mg": 3.55, "Pt–Pt": 3.55, "In–In": 3.55}, "lowest_mixture_of_other_formulas": [{"formula": "Mg7Pt4In5", "space_group": "P-6m2", "share_of_atoms": 0.427, "formation_energy_eV_per_atom": -0.631, "structure_is_from": "our own calculations"}, {"formula": "MgPt3In5", "space_group": "C2/c", "share_of_atoms": 0.36, "formation_energy_eV_per_atom": -0.642, "structure_is_from": "Alexandria"}, {"formula": "MgPt", "space_group": "P4/mmm", "share_of_atoms": 0.213, "formation_energy_eV_per_atom": -0.912, "structure_is_by_analogy": true}], "energy_above_that_mixture_meV_per_atom": 42}, "structure": {"cell": {"a": 7.465, "c": 3.548}, "sites": [["Mg", "3f", 0.3916, 0, 0], ["Pt", "1a", 0, 0, 0], ["Pt", "2d", "1/3", "2/3", 0.5], ["In", "3g", 0.7226, 0, 0.5]], "relaxed_in": "r²SCAN", "before_relaxation": {"source": "a calculated one from the Alexandria database", "space_group": "P-62m", "cell": {"a": 7.405, "c": 3.731}, "sites": [["Mg", "3f", 0.3965, 0, 0], ["Pt", "1a", 0, 0, 0], ["Pt", "2d", "1/3", "2/3", 0.5], ["In", "3g", 0.7281, 0, 0.5]]}}, "notes_on_the_results": {"notes": ["Another structure of this formula, one from Alexandria in space group F-43m, lies 29 meV per atom below the crystal. That structure has a formation energy of −0.681 eV per atom and 21.1 Å³ per atom, and is listed with 3 atoms in its primitive cell. On its own mesh of k-points, that structure's gap is zero in r²SCAN.", "No lower state came from starting with parallel spins."]}, "run_times": {"relaxation_and_ground_state": ["The learned potential PET-MAD, first guess at the structure, which DFT may not use (9 atoms): 13 s on 4 vCPUs (AMD EPYC).", "Our DFT code, r²SCAN single point, 5 runs (9 atoms): from 11 s (63 k-points, spin-polarised) to 31 s (250 k-points, spin-polarised, light settings) on 4 vCPUs, summing to 97 s.", "Our DFT code, r²SCAN relaxation (9 atoms, 275 k-points, 5 steps): 12 s on 4 vCPUs (AMD EPYC).", "Our DFT code, r²SCAN single point with band energies (9 atoms, 297 k-points, bands at 140 k-points): 11 s on 16 vCPUs (AMD EPYC).", "Our DFT code, r²SCAN single point with density of states (9 atoms, 128 k-points, 1,024-point k-mesh for the density of states): 22 s on 4 vCPUs (AMD EPYC).", "Our DFT code, r²SCAN+SOC single point with density of states (9 atoms, 128 k-points, 1,024-point k-mesh for the density of states): 13 s on 16 vCPUs (AMD EPYC).", "Together these used 16 vCPU-minutes."]}}